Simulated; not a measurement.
{"formula": "Li3SmBi2", "space_group": "P-3m1", "property": "band gap", "method": {"name": "HSE06, without phonons or spin–orbit coupling", "program": "our DFT code", "known_error": "In our tests HSE06 closed several narrow gaps, of up to 0.3 eV, and an optical one of 0.75 eV. A zero can also be false where the real crystal has a lower symmetry."}, "notes": ["The remaining notes are on the crystal's structure and ground state.", "Sm is calculated as trivalent, with its 4f electrons held in the core, so their moment and levels are left out. Its PAW file is pslibrary's, regenerated with an added f projector that was set by agreement with VASP.", "The ground state's values with spin–orbit coupling are our DFT code's without it, plus the changes that VASP finds in r²SCAN, since our DFT code can't add it with our PAW files that hold 4f electrons in the core."], "caution": "Some of these results are doubtful; see the notes after them.", "structure": {"cell": {"a": 4.663, "c": 7.409}, "sites": [["Li", "1a", 0, 0, 0], ["Li", "2d", "1/3", "2/3", 0.1469], ["Sm", "1b", 0, 0, 0.5], ["Bi", "2d", "1/3", "2/3", 0.7508]], "relaxed_in": "r²SCAN", "starting_structure": "a measured one from the Crystallography Open Database"}, "values": {"band_gap_eV": 0.0}, "ground_state": {"method": "r²SCAN", "program": "our DFT code", "energy_above_hull_meV_per_atom": 0, "band_gap_eV": 0.0, "band_gap_with_spin_orbit_eV": 0.0, "magnetic_order_without_4f_moments": "none"}, "notes_on_the_results": {"notes": ["The bands touch, cross or nearly do, so any gap is under 0.05 eV.", "The band edges aren't followed once the gap has closed, so how far the bands overlap or have crossed is unknown.", "With spin–orbit coupling a gap may open where bands touch or cross.", "The remaining notes are on the crystal's structure and ground state.", "The ground state's bands, in r²SCAN, touch or overlap only slightly, and that functional can close a real gap."]}, "run_times": {"this_property": ["Our DFT code, HSE06 single point with band energies (6 atoms, 144 k-points, bands at 1 k-point): 31 s on 16 vCPUs (AMD EPYC)."]}}